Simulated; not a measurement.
{"formula": "HgInIBr4", "space_group": "C2/m", "property": "orbital make-up of the electronic states", "method": {"name": "r²SCAN+rVV10, with Löwdin's projections of the states", "program": "our DFT code", "known_error": "In our tests on 61 crystals, our DFT code and VASP agreed within 0.05 eV on a centre and 1 point on a share nine times in ten, but another choice of orbitals often changes a share by 10 to 60% of itself, and typically moves a centre by 0.1 eV, or by 0.3 for an early metal's d and 0.7 for a metal's p."}, "notes": ["Our DFT code projects the states on free atoms' orbitals, made orthogonal by Löwdin's method, and our own script averages over energy, so counts and shares are approximate.", "A shell's centre is the mean energy of the middle 80% of its filled states, over all its element's atoms, and its marks are the means around their 10% and 90% points. Its count includes its share of the bonds, so a formally empty shell has one too.", "Energies are from the valence-band top, and states are counted down to −17 eV. A shell may have gaps between its marks, so its centre is a mean and needn't be a level. Weight in a distant band can pull a mark far out, and the centre too.", "The shares of the highest filled and the lowest empty state are means over any states that are degenerate with them. Those within 0.3 eV can differ, since a flatter band nearby can outweigh that state.", "These states are calculated without spin–orbit coupling, which would split Br 4p, Hg 5d, I 5p and In 5p.", "The remaining notes are on the crystal's structure and ground state.", "The gap of a halide in r²SCAN+rVV10 is typically 25 to 35% too narrow, by our tests.", "With spin–orbit coupling a gap in r²SCAN+rVV10 is usually too narrow, so it needn't be nearer the real one than the gap without."], "caution": "Some of these results are doubtful; see the notes after them.", "values": {"filled_shells": {"Hg 5d": {"electrons_per_atom": 10.0, "centre_eV": -5.87, "lower_mark_eV": -6.2, "upper_mark_eV": -4.8}, "In 5s": {"electrons_per_atom": 0.9, "centre_eV": -6.02, "lower_mark_eV": -14.3, "upper_mark_eV": -4.1}, "In 5p": {"electrons_per_atom": 1.4, "centre_eV": null, "lower_mark_eV": null, "upper_mark_eV": -1.7}, "I 5p": {"electrons_per_atom": 5.3, "centre_eV": -1.03, "lower_mark_eV": -3.7, "upper_mark_eV": -0.1}, "Br 4p": {"electrons_per_atom": 5.4, "centre_eV": -1.57, "lower_mark_eV": -3.8, "upper_mark_eV": -0.6}}, "shares_within_0.3_eV_of_the_valence_band_top_percent": {"I 5p": 67, "Br 4p": 28, "Hg 5d": 3, "the rest": 1}, "shares_within_0.3_eV_of_the_conduction_band_bottom_percent": {"I 5p": 25, "Br 4p": 14, "In 5s": 6, "In 5p": 3, "the rest": 53}, "shares_of_the_highest_filled_state_percent": {"I 5p": 59, "Br 4p": 36, "Hg 5d": 4}, "shares_of_the_lowest_empty_state_percent": {"I 5p": 17, "Br 4p": 15, "In 5s": 12, "In 5p": 3, "the rest": 53}}, "structure": {"cell": {"a": 15.865, "b": 7.534, "c": 10.282, "beta": 106.72}, "sites": [["Hg", "4i", 0.1082, 0, 0.1352], ["In", "4i", 0.2974, 0, 0.673], ["I", "4i", 0.0535, 0, 0.8307], ["Br", "4i", 0.1642, 0, 0.4722], ["Br", "4i", 0.4496, 0, 0.6619], ["Br", "8j", 0.2355, 0.2495, 0.1748]], "relaxed_in": "r²SCAN+rVV10", "starting_structure": "a calculated one from the Alexandria database"}, "ground_state": {"method": "r²SCAN+rVV10", "program": "our DFT code", "energy_above_hull_meV_per_atom": 104, "magnetic_order": "none"}, "notes_on_the_results": {"notes": ["Part of In 5p lies far down, among the s bands, which pull its lower mark down to −14.6 eV, and can pull its centre too, which comes out at −5.83 eV, so neither is given as a value.", "The rest of the states lies in shells that aren't named, such as most elements' outer s, or in no orbital, as between the atoms. At the conduction-band bottom it is so large that the named shells are a poor description. Most metals' empty p shells aren't projected on, so their neighbours' counts and shares take in part of that weight.", "The remaining notes are on the crystal's structure and ground state.", "The crystal's relaxation moved far from the starting structure."]}, "run_times": {"this_property": ["Our DFT code, r²SCAN+rVV10 single point with density of states (14 atoms, 48 k-points, 486-point k-mesh for the density of states): 1.7 min on 16 vCPUs (Intel Xeon)."]}}